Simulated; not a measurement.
{"formula": "CeCr2Si2C", "space_group": "P4/mmm", "property": "surface energy and work function", "of": {"face": "(0 0 1)", "termination": "half a plane of Ce, with Si at 1.19 Å beneath it as cut"}, "method": {"name": "r²SCAN on a slab", "program": "dft"}, "notes": ["The cut leaves half of one plane on each side, and a face that ends in a whole plane can have very different values.", "The cut breaks 25.3 Ce–Cr (3.36 Å), 25.3 Ce–Si (3.05 Å), 6.3 Ce–C (2.70 Å) and 6.3 Si–Si (2.38 Å) bonds per nm², for the two new faces together.", "The slab is bare and stoichiometric. A learned potential (PET-OMat) chose its cut and starting positions, from which r²SCAN relaxed it.", "The remaining notes are on the crystal's structure and ground state.", "r²SCAN leaves the 4f electron of trivalent Ce at the Fermi level, which can make an insulator a metal. A partly filled 4f shell has several states in r²SCAN, and a calculation can end in one that is up to 0.1 eV per atom above the lowest.", "r²SCAN can give a metal moments that are too large, or that the real one lacks, and can choose the wrong order."], "caution": "Some of these results are doubtful; see the notes after them.", "structure": {"cell": {"a": 3.979, "c": 5.407}, "sites": [["Ce", "1a", 0, 0, 0], ["Cr", "2e", 0, 0.5, 0.5], ["Si", "2h", 0.5, 0.5, 0.2199], ["C", "1b", 0, 0, 0.5]], "relaxed_in": "r²SCAN", "starting_structure": "a measured one from the Crystallography Open Database", "slab": {"atoms": 24, "thickness_A": 10.8, "surface_cell": {"a": 3.98, "b": 7.96, "gamma": 90.0}}}, "values": {"surface_energy_J_per_m2": null, "work_function_eV": null}, "ground_state": {"method": "r²SCAN", "program": "dft", "energy_above_hull_meV_per_atom": 0, "magnetic_order": "ferromagnetic"}, "notes_on_the_results": {"notes": ["Those differ slightly, which adds to the error of any difference between the runs, and can by itself fail a check.", "The slab, or the cell that it's set against, may not have kept the crystal's state of spins and orbitals. So its figures are unreliable, and none is given as a value."], "on_the_method": {"known_error": "None applies, since it gives no value."}}, "run_times": {"this_property": ["The learned potential PET-OMat, first guess at the structure, which DFT may not use (6 atoms): 12 s on 4 vCPUs (AMD EPYC).", "The learned potential PET-OMat, screening and relaxations of candidate slabs, 3 runs (at most 96 atoms): from 29 s (1 face) to 3.0 min (12 faces) on 16 vCPUs, summing to 4.1 min.", "r²SCAN relaxation in a fixed cell, 2 runs (spin-polarised, cell with vacuum): 21 min (12 atoms, 100 k-points, 5 steps) and 29 min (24 atoms, 50 k-points, 6 steps) on 4 vCPUs (Intel Xeon).", "r²SCAN relaxation in a fixed cell (18 atoms, 70 k-points, spin-polarised, cell with vacuum, 6 steps): 9.2 min on 16 vCPUs (Intel Xeon).", "r²SCAN single point, with its SCF unconverged (12 atoms, 196 k-points, spin-polarised, cell with vacuum): 45 min on 4 vCPUs (Intel Xeon Platinum 8488C).", "r²SCAN single point, with its SCF unconverged (24 atoms, 126 k-points, spin-polarised, cell with vacuum): 17 min on 16 vCPUs (Intel Xeon).", "r²SCAN single point, 2 runs (spin-polarised, cell with vacuum): 43 s (12 atoms, 196 k-points) and 2.2 min (24 atoms, 98 k-points) on one H100 GPU.", "r²SCAN single point (18 atoms, 140 k-points, spin-polarised, cell with vacuum): 6.1 min on 16 vCPUs (Intel Xeon).", "r²SCAN single point (24 atoms, 126 k-points, spin-polarised, cell with vacuum): 30 min on 32 vCPUs (Intel Xeon).", "r²SCAN single point, 3 runs (spin-polarised): from 28 s (6 atoms, 2,352 k-points) to 2.4 min (12 atoms, 1,470 k-points) on 4 vCPUs, summing to 3.7 min.", "r²SCAN single point, 3 runs (spin-polarised): from 16 s (6 atoms, 2,380 k-points) to 3.7 min (48 atoms, 70 k-points, cell with vacuum) on 16 vCPUs (Intel Xeon), summing to 4.5 min.", "r²SCAN relaxation in a fixed cell, 2 runs (spin-polarised, cell with vacuum): 2.7 min (24 atoms, 60 k-points, 5 steps) and 4.6 min (48 atoms, 30 k-points, 6 steps) on 16 vCPUs (Intel Xeon).", "Together these used 36 vCPU-hours and 2.9 min of an H100.", "These runs were for 5 cuts of its faces together."]}}